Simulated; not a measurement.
{"formula": "YOs3O9", "space_group": "P2_1/m", "property": "refractive index and optical absorption", "method": {"name": "r²SCAN by independent particles, moved to HSE06's gap, without excitons, local fields, phonons or spin–orbit coupling", "program": "dft", "known_error": "We have no test on magnets, and in our tests on 54 other crystals with direct gaps over 1.2 eV, it missed the refractive index measured below the gap by 3% on average."}, "notes": ["Spin–orbit coupling, which is left out, may change the gap and this spectrum.", "The onsets share the error of HSE06's gap. In our one test on a magnet of a 4d or 5d metal HSE06's gap was about 2 eV wider than the measured one, and in 44 magnetic insulators of 3d metals it missed by 0.7 eV on average.", "The remaining notes are on the crystal's structure and ground state.", "A non-collinear magnetic order, of which none was calculated, may be lower.", "The ground state's band edges weren't searched for again with spin–orbit coupling, so its gap with that may be too wide. The ground state's two gaps alone don't show whether spin–orbit coupling has inverted the bands.", "With spin–orbit coupling a gap in r²SCAN is usually too narrow, unless the bands are inverted, so it needn't be nearer the real one than the gap without.", "The magnetic orders were compared without spin–orbit coupling, which is strong on Os, and can change which is lowest.", "r²SCAN can choose the wrong magnetic order, or give one to a crystal that really has none."], "caution": "Some of these results are doubtful; see the notes after them.", "structure": {"cell": {"a": 5.197, "b": 7.324, "c": 8.057, "beta": 94.22}, "sites": [["Y", "2e", 0.0337, 0.25, 0.4294], ["Os", "2a", 0, 0, 0], ["Os", "4f", 0.464, 0.0045, 0.6933], ["O", "2e", 0.097, 0.25, 0.9863], ["O", "2e", 0.3323, 0.25, 0.6625], ["O", "2e", 0.4136, 0.25, 0.3068], ["O", "4f", 0.1505, 0.5632, 0.7883], ["O", "4f", 0.259, 0.5415, 0.4707], ["O", "4f", 0.314, 0.5524, 0.1229]], "relaxed_in": "r²SCAN", "starting_structure": "a guess, made by putting other elements into another crystal's structure, and relaxing or resizing it with learned potentials"}, "values": {"refractive_index_at_long_wavelengths": 3.43, "electronic_permittivity": 11.7, "refractive_index_at_589_nm": 4.5, "refractive_index_at_589_nm_by_polarisation": {"along b": 4.45, "at 30° from c": 3.5, "at 34° from a": 5.54}, "birefringence_at_long_wavelengths": 0.816, "birefringence_at_589_nm": 2.044, "abbe_number": null, "onset_of_direct_absorption_at_1_per_μm_eV": 1.54, "onset_above_band_gap_eV": 0.13, "onset_of_direct_absorption_at_10_per_μm_eV": 1.6, "direct_absorption_at_589_nm_per_μm": 51, "efficiency_of_an_ideal_solar_cell_0.5_μm_thick_by_direct_absorption_percent": 29.5}, "ground_state": {"method": "r²SCAN", "program": "dft", "energy_above_hull_meV_per_atom": 0, "magnetic_order": "antiferromagnetic"}, "notes_on_the_results": {"notes": ["Every transition is moved up by 1.05 eV, which makes the least direct gap 1.43 eV, as in HSE06. That is also its band gap, to within 0.02 eV.", "The transition across r²SCAN's least direct gap is forbidden or nearly so: its Kane energy 2|p|²/m is under 0.01 eV. No transition at that point up to 3.0 eV higher has a mean Kane energy of 1 eV.", "The polarisations' onsets lie close together: their spread, from where one reaches 1 per μm to where all do, is 0.05 eV.", "Up to 8 eV, the mean ε₂, smoothed by 0.1 eV, has peaks of 20 at 2.5 eV and 7.1 at 5.3 eV.", "Light of 589 nm lies above the direct gap, so the index there is the real part of a complex one, which we haven't tested and which can change fast with the wavelength. The mean index doesn't rise from 656 nm to 486, where it is 4.81 and 3.58, so it has no Abbe number.", "Sunlight (AM1.5G) offers 32.3 mA/cm² above the band gap of 1.41 eV, of which a film 500 nm thick on a mirror, with no reflection at its front, absorbs 28.7. With only the radiative loss of a perfect absorber with that gap, a film's efficiency would be 29.5%. That is as uncertain as the absorption near the edge.", "The shift exceeds the gap that it corrects, so the strength of the absorption near the edge is uncertain. Where that absorption is strong, the index is uncertain too, even at long wavelengths. In a magnet one shift for all transitions is crude, and those within an ion's own shell, which colour many such crystals, are missing. If p, d or f levels of Os form a band edge, spin–orbit coupling mixes them, which can brighten a weak or forbidden transition, though not one that parity forbids.", "HSE06 can hold up moments and open a false gap in a compound of a 4d or 5d metal that is really a metal, as many ruthenates and molybdates are.", "The remaining notes are on the crystal's structure and ground state.", "Without a U, the gap in r²SCAN of a compound with moments on an open d shell can be several times too narrow."]}, "run_times": {"this_property": ["HSE06 single point with band energies (52 atoms, 18 k-points, bands at 9 k-points, spin-polarised): 2.9 min on 32 vCPUs (Intel Xeon).", "r²SCAN single point with independent-particle optics (52 atoms, 72 k-points, 36-point k-mesh for the optics, 445 bands, k·p interpolation between the k-points, spin-polarised): 4.3 min on 16 vCPUs (Intel Xeon).", "r²SCAN single point with independent-particle optics (52 atoms, 72 k-points, 1 k-point for the optics, 139 empty bands, spin-polarised): 4.2 min on 16 vCPUs (Intel Xeon).", "Together these used 3.8 vCPU-hours."]}}